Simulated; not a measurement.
{"formula": "Ag2GaBO4", "space_group": "I-4", "property": "point defect", "of": {"defect": "Ag on Ga's site"}, "method": {"name": "HSE06 supercell at one k-point, with the atoms held where r²SCAN left them after a search in PBEsol, and corrected for its size", "program": "VASP 6.6.1, with our DFT code for the band gap and the permittivities, and pydefect 0.10.1 for the correction", "known_error": "This sort of defect wasn't checked systematically, but donors' levels deeper than 0.1 eV were 0.3 eV from measured ones on average, and anion vacancies' 0.5 eV."}, "notes": ["Charges from 0 to −4 were calculated, in a supercell of 64 atoms whose images lie 9.8 Å apart. There, at one mean-value k-point, away from Γ, VASP relaxed 18 defect structures with PBEsol, and then, with r²SCAN, the best at each charge that the defect held. A relaxation stops, often at its first step in the second functional, once it is predicted to gain under 4 meV more in the first or 8 meV in the second, and that gain is counted. One that runs out of steps may have up to 50 meV left. The size correction (after Kumagai and Oba) uses a static permittivity of 10.7 to 11.7 by axis.", "VASP then ran HSE06 on four of the defect's structures and on the perfect cell, with the atoms held. Those are the states that were stable in r²SCAN or might become so, with any other spin that lay lowest in PBEsol but that neither of the two could hold, and the hybrid hasn't tested any other charge. The valence-band top is the perfect cell's highest level, moved by r²SCAN's step from its k-point to the true top, and the gap of 2.1 eV is HSE06's by our DFT code.", "Each charge's spin was chosen at a k-point that splits degenerate levels, and in PBEsol unless another came close there, so a higher one may be the true one. Only the nearest neighbours are listed, so longer bonds may be left out.", "The remaining notes are on the crystal's structure and ground state.", "r²SCAN puts Cu's and Ag's filled d levels too high, so such a compound's gap is typically 0.8 to 1.5 eV too narrow, and can close."], "values": {"host_band_gap_eV": 2.07, "stable_charges": [0, -1, -2], "further_charges_may_be_stable": true, "transition_levels": [{"charges": "0/-1", "above_valence_band_eV": 1.12, "below_conduction_band_eV": 0.95}, {"charges": "-1/-2", "above_valence_band_eV": 1.95, "below_conduction_band_eV": 0.12}]}, "structure": {"cell": {"a": 4.894, "c": 7.507}, "sites": [["Ag", "2a", 0, 0, 0], ["Ag", "2c", 0, 0.5, 0.25], ["Ga", "2b", 0, 0, 0.5], ["B", "2d", 0, 0.5, 0.75], ["O", "8g", 0.1277, 0.2842, 0.6385]], "relaxed_in": "r²SCAN", "starting_structure": "a calculated one from the Alexandria database"}, "ground_state": {"method": "r²SCAN", "program": "our DFT code", "energy_above_hull_meV_per_atom": 77, "magnetic_order": "none"}, "notes_on_the_results": {"notes": ["As the Fermi level rises through the gap, the defect's charge goes from 0 to −1, then −2. (0/−1) lies 1.12 eV above the valence-band top and 0.95 eV below the conduction-band bottom. (−1/−2) lies 1.95 eV above the valence-band top and 0.12 eV below the conduction-band bottom. No positive state was found to be stable in the gap.", "Counting from the valence-band top, the study from r²SCAN's energies, in the same gap, has (0/−1) at 1.40 eV.", "At a charge of −2, it has 4 O at 2.01 to 2.37 Å, where Ga had 4 O at 1.85 Å, and lies 0.6 Å off the site. At a charge of −1, with one unpaired electron and 61% of the atoms' spin on two Ag and two O, it has 4 O at 2.06 to 2.38 Å, where Ga had 4 O at 1.85 Å, and lies 0.6 Å off the site. At a charge of 0, with two unpaired electrons and 64% of the atoms' spin on two Ag and three O, it has 4 O at 2.09 to 2.25 Å, where Ga had 4 O at 1.85 Å, and lies 0.4 Å off the site.", "Where Ag has a partly filled d or f shell, its levels are less sure, since its structures and spins come from semilocal functionals, and a hybrid too can misplace such a shell. No run was made at a positive charge, since the search stops where PBEsol shows no level of the defect's own for more holes, so such a state isn't ruled out. That near the conduction-band bottom, and at so high a charge, (−1/−2) may not lie in the gap at all, given the error of the correction for the cell's size."]}, "run_times": {"this_property": ["Our DFT code, r²SCAN single point (8 atoms, 5×5×5 k-mesh): 5 s on 4 vCPUs (Intel Xeon 6975P-C).", "Our DFT code, HSE06 single point with band energies (8 atoms, 6×6×6 k-mesh, bands at 2 k-points): 30 s on 16 vCPUs (AMD EPYC).", "Our DFT code, r²SCAN single point with band energies (8 atoms, 6×6×6 k-mesh, bands at 4 k-points): 11 s on 4 vCPUs (Intel Xeon Platinum 8175M).", "Our DFT code, r²SCAN DFPT Γ-point phonons, permittivity and Born charges with their ground state (8 atoms, 245 k-points, further k-points of its own for the field's response): 1.9 min on 4 vCPUs (Intel Xeon 6975P-C).", "pydefect, finite-size charge corrections, 35 runs: 2 to 3 s each on 4 vCPUs, summing to 78 s.", "Its runs, timed or not, include those on the perfect crystal, and the semilocal search for the defect's structures."]}}